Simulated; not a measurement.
{"formula": "C10H6Cl4CuI2N2", "space_group": "C2/m", "property": "orbital make-up of the electronic states", "method": {"name": "r²SCAN+rVV10, with Löwdin's projections of the states", "program": "our DFT code", "known_error": "In our tests on 61 crystals, our DFT code and VASP agreed within 0.05 eV on a centre and 1 point on a share nine times in ten, but another choice of orbitals often changes a share by 10 to 60% of itself, and typically moves a centre by 0.1 eV, or by 0.3 for an early metal's d and 0.7 for a metal's p."}, "notes": ["Our DFT code projects the states on free atoms' orbitals, made orthogonal by Löwdin's method, and our own script averages over energy, so counts and shares are approximate.", "A shell's centre is the mean energy of the middle 80% of its filled states, over all its element's atoms, and its marks are the means around their 10% and 90% points. Its count includes its share of the bonds, so a formally empty shell has one too.", "Energies are from the valence-band top, and states are counted down to −12 eV. A shell may have gaps between its marks, so its centre is a mean and needn't be a level. Weight in a distant band can pull a mark far out, and the centre too.", "The shares of the highest filled and the lowest empty state are means over any states that are degenerate with them. Those within 0.3 eV can differ, since a flatter band nearby can outweigh that state.", "The rest of the states lies in shells that aren't named, such as most elements' outer s, or in no orbital, as between the atoms. Most metals' empty p shells aren't projected on, so their neighbours' counts and shares take in part of that weight.", "These states are calculated without spin–orbit coupling, which would split I 5p.", "The remaining notes are on the crystal's structure and ground state.", "r²SCAN binds monovalent Cu in halides too weakly against divalent Cu and the metal, by 0.3 to 0.5 eV for each Cu atom in our tests against measurement. So it makes the real CuCl, CuBr and CuI unstable, and halides with less Cu too stable.", "Without a U, the gap in r²SCAN+rVV10 of a compound with moments on an open d shell can be several times too narrow.", "r²SCAN+rVV10 can choose the wrong magnetic order, or give one to a crystal that really has none."], "caution": "Some of these results are doubtful; see the notes after them.", "values": {"filled_shells": {"Cu 3d": {"electrons_per_atom": 9.3, "centre_eV": -2.04, "lower_mark_eV": -3.8, "upper_mark_eV": -0.5}, "C 2p": {"electrons_per_atom": 2.7, "centre_eV": -5.34, "lower_mark_eV": -10.0, "upper_mark_eV": -1.5}, "N 2p": {"electrons_per_atom": 3.4, "centre_eV": -5.05, "lower_mark_eV": -9.5, "upper_mark_eV": -1.8}, "H 1s": {"electrons_per_atom": 0.7, "centre_eV": -6.25, "lower_mark_eV": -10.4, "upper_mark_eV": -3.5}, "I 5p": {"electrons_per_atom": 4.9, "centre_eV": -1.49, "lower_mark_eV": -4.3, "upper_mark_eV": -0.3}, "Cl 3p": {"electrons_per_atom": 5.3, "centre_eV": -2.36, "lower_mark_eV": -5.5, "upper_mark_eV": -0.7}}, "shares_within_0.3_eV_of_the_valence_band_top_percent": {"Cl 3p": 32, "Cu 3d": 23, "I 5p": 22, "C 2p": 14, "N 2p": 6, "the rest": 3}, "shares_within_0.3_eV_of_the_conduction_band_bottom_percent": {"Cu 3d": 54, "Cl 3p": 24, "N 2p": 11, "C 2p": 2, "I 5p": 1, "H 1s": 1, "the rest": 7}, "shares_of_the_highest_filled_state_percent": {"Cl 3p": 37, "Cu 3d": 22, "I 5p": 14, "N 2p": 13, "C 2p": 8, "H 1s": 1, "the rest": 5}, "shares_of_the_lowest_empty_state_percent": {"Cu 3d": 54, "Cl 3p": 24, "N 2p": 11, "C 2p": 2, "I 5p": 1, "H 1s": 1, "the rest": 7}}, "structure": {"cell": {"a": 15.373, "b": 14.561, "c": 8.019, "beta": 119.75}, "sites": [["Cu", "4i", 0.1165, 0, 0.2235], ["C", "8j", 0.1227, 0.182, 0.3916], ["C", "8j", 0.1254, 0.19, 0.1074], ["C", "8j", 0.126, 0.2769, 0.41], ["C", "8j", 0.1314, 0.2849, 0.1182], ["C", "8j", 0.1305, 0.3294, 0.2709], ["N", "8j", 0.1204, 0.139, 0.2423], ["H", "8j", 0.1237, 0.1521, -0.0102], ["H", "8j", 0.127, 0.3084, 0.533], ["H", "8j", 0.1353, 0.4034, 0.2853], ["I", "8j", 0.1486, 0.3611, 0.9155], ["Cl", "4i", 0.0502, 0, 0.8501], ["Cl", "4i", 0.2875, 0, 0.3508], ["Cl", "8j", 0.1249, 0.1158, 0.5701]], "relaxed_in": "r²SCAN+rVV10", "starting_structure": "a measured one from the Crystallography Open Database"}, "ground_state": {"method": "r²SCAN+rVV10", "program": "our DFT code", "energy_above_hull_meV_per_atom": 292, "magnetic_order": "antiferromagnetic"}, "notes_on_the_results": {"notes": ["What a shell has below the lowest energy that is counted, as in the 2s bands of N, O and F, is left out, so its count can be short. That limit may run through a band here, so the marks and centres of H 1s may depend on it."]}, "run_times": {"this_property": ["Our DFT code, r²SCAN+rVV10 single point with density of states (50 atoms, 36 k-points, 288-point k-mesh for the density of states, spin-polarised): 6.8 min on 16 vCPUs (AMD EPYC)."]}}